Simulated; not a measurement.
{"property": "hyperfine couplings of a paramagnetic defect, as ESR and ENDOR would see them", "host": "polar orthorhombic HfO₂", "formula": "HfO2", "defect": "N on a site of O next to N on a site of O", "symbol": "N_O–N_O", "charge": -1, "spin_S": "1/2", "lies_on": "site 1 of O's 2 kinds (3 Hf at a mean 2.10 Å in the crystal) and site 2 of O's 2 kinds (4 Hf at a mean 2.18 Å in the crystal)", "method": "Every coupling is calculated by DFT, and not measured, in the plane-wave PAW program VASP 6.6.1 (a patched build), with the tensors as in Szász, Hornos, Marsman and Gali (Phys. Rev. B 88, 075202). Each is under its method's name: the screened hybrid HSE06; DD-PBE0, an unscreened hybrid with a share of 1/ε∞ = 0.212 of exact exchange (with ε∞ from r²SCAN in our DFT code); the meta-GGA r²SCAN; or the GGA PBEsol. With less exact exchange a trapped carrier tends to spread further. The cell has 144 sites, on r²SCAN's lattice from our DFT code, with the Γ point alone, a cutoff of 400 eV and the PAW files Hf_sv, N and O. The starting structure and the spin came from an earlier search over sites, shapes and spins, in r²SCAN and HSE06 in our DFT code. HSE06 relaxed it at that spin, aiming at forces under 0.05 eV/Å. Each method was then made self-consistent at that one structure and spin, from HSE06's orbitals. The contact term includes VASP's perturbative term for the core's polarisation at N and O, which VASP finds with a GGA's potential in every method. It leaves out the frozen core's polarisation at Hf. No quadrupole coupling is given for Hf, as the field gradient there depends too much on the PAW file or on spin–orbit coupling. The calculation is scalar-relativistic, with no spin–orbit coupling, and so has no g shift and no orbital term. It has no vibrations either. Nuclear spins, moments and abundances are from EasySpin's table, after Stone (IAEA INDC(NDS)-0658 and 0650).", "lab_check": "For nuclei other than transition-metal guests' own, the method passed its check against 73 measured couplings of 45 centres: HSE06's median error in a coupling's size was 7%, with 65 within 30%. DD-PBE0's was 7%, r²SCAN's 10% and PBEsol's 19%. HSE06's median error in 16 measured quadrupole couplings' sizes was 8%, and 58 of 71 centres had the point group of their source's model. Signs weren't checked, and many of the measured values were read from abstracts or from others' tables. Another 8 measured centres have no finished calculation.", "known_error": "In tests in HSE06 on a few centres, the largest coupling of the atom with the most spin changed by up to 7% in a cell twice as large (5 centres, in SiC, AlN, Si₃N₄ and HfO₂), by up to 3% with a higher cutoff and finer grids (9 centres), and by under 1% when relaxed further (10). In the first two of those tests, weaker couplings changed by up to 11% and 6%. All of those were at the Γ point. For five more centres in smaller cells of InGaZnO₄, In₂O₃ and ZnO, three of them at a mean-value point, the higher cutoff and finer grids changed none by over 4%. In narrower gaps the spin reaches further, and the errors are larger: for Se⁺ in Si, in PBEsol, 512 sites on a mesh changed the nearest Si's coupling by about 20%, and a weaker one by over a factor of two. Each PAW file was tested on a few small radicals or free ions, against all-electron X2C in PySCF in the same functional, with the coupling's operator by our own code. Each isotope below has VASP's error in a for the worst test with s-like spin, and for the worst with pure p or d spin, whose a comes from polarisation alone, where there was such a test. Those errors are percentages of the all-electron HSE06 value, and a positive one lies on the side away from zero. With p or d spin, much of r²SCAN's and PBEsol's difference from HSE06 in a is this error in the core's treatment, so b and the atoms' spins compare the functionals more fairly. The field gradients weren't tested in that way. Quadrupole couplings of B, Zn, Ga, Ge and In may be somewhat off. Searching 61 defects again, with three times the random moves, found a lower state at 7 of their 183 stable charges (4%).", "definitions": "Couplings are for H = S·A·I, with the state's whole spin S, and include the sign of the isotope's magnetic moment. The isotropic part a is the contact term. The axial part b is half of the dipolar principal value of largest size, so an axial tensor has a + 2b along its axis and a − b across it. At g = 2, 28.0 MHz splits a line by 1 mT. Vzz is the electric field gradient's principal value of largest size, and η is |Vxx − Vyy|/|Vzz|. In the methods other than HSE06, b and Vzz are from the principal values whose axes lie nearest to HSE06's. An atom's spin is the net spin, in electrons, of all the space that is nearer to it than to any other atom, so a vacancy's is shared among its neighbours. The parts by angular momentum are those within its PAW sphere, which misses much of a diffuse orbital and can take in some of a neighbour's. Places are in Å from the defect's middle. They and the axes are in the Cartesian frame of the primitive cell below. A small v is a vacancy.", "notes": ["In the search this charge was never the lowest, at any Fermi level in the gap, so it would be seen only out of equilibrium, as after light or irradiation.", "In the search for starts this host's cell held electrons even around isovalent Zr, so a weakly held electron may be partly the host's own."], "structure_in_HSE06": {"in_words": "One N lies on a 4-fold site of O, with 4 Hf at 2.08 to 2.17 Å and 3 O at 2.57 to 2.60 Å. One N lies on a 3-fold site of O, with 3 Hf at 2.10 to 2.17 Å and 2 O at 2.57 to 2.71 Å. Those two atoms are 2.77 Å apart.", "atoms_as_element_x_y_z_spin": ["N -0.33 -1.32 -0.27 0.06", "N 0.33 1.32 0.27 0.82", "Hf -1.71 -0.38 -1.51 0.00", "Hf 1.21 -0.46 0.97 -0.01", "Hf -1.38 -2.66 0.97 0.00", "Hf 0.83 -2.65 -1.52 0.00", "Hf -1.44 2.35 0.99 0.00", "Hf 0.86 2.33 -1.58 -0.01", "O 0.33 -3.74 0.26 0.00", "O -0.37 3.73 -0.29 0.01", "O -0.17 -1.35 2.31 0.00", "O -0.18 -1.34 -2.86 0.00", "O 2.33 -1.78 -0.29 0.00", "O -2.30 0.68 0.27 0.03", "O -3.02 -1.70 -0.28 0.00", "O 2.97 0.61 0.27 0.01", "O 2.24 3.29 -0.28 0.02", "O -0.88 1.33 -2.27 0.02", "O -0.92 1.37 2.85 0.00"]}, "spin_on_all_atoms_by_element": {"HSE06": {"Hf": -0.01, "N": 0.88, "O": 0.13}, "DD-PBE0": {"Hf": -0.01, "N": 0.87, "O": 0.14}, "r²SCAN": {"Hf": -0.01, "N": 0.86, "O": 0.15}, "PBEsol": {"Hf": 0.0, "N": 0.81, "O": 0.19}}, "isotopes": {"¹⁴N": {"I": "1", "γ/2π_MHz/T": 3.078, "Q_barn": 0.02044, "natural_abundance_percent": 99.632, "tests_on_radicals": {"with s-like spin": {"all_electron_a_in_HSE06_MHz": 127, "VASP's_error_percent": {"HSE06": 2, "r²SCAN": 13, "PBEsol": 5}}, "with pure p spin": {"all_electron_a_in_HSE06_MHz": 26.2, "VASP's_error_percent": {"HSE06": 6, "r²SCAN": 67, "PBEsol": 22}}, "VASP's_error_in_b_in_HSE06_percent": 3}}, "¹⁷⁷Hf": {"I": "7/2", "γ/2π_MHz/T": 1.728, "Q_barn": 3.37, "natural_abundance_percent": 18.6, "tests_on_radicals": {"with pure d spin": "none", "with s-like spin": {"all_electron_a_in_HSE06_MHz": 511, "VASP's_error_percent": {"HSE06": 10, "r²SCAN": 10, "PBEsol": 12}}, "VASP's_error_in_b_in_HSE06_percent": -7}}, "¹⁷O": {"I": "5/2", "γ/2π_MHz/T": -5.774, "Q_barn": -0.0256, "natural_abundance_percent": 0.038, "tests_on_radicals": {"with s-like spin": {"all_electron_a_in_HSE06_MHz": -275, "VASP's_error_percent": {"HSE06": 3, "r²SCAN": 15, "PBEsol": 6}}, "with pure p spin": {"all_electron_a_in_HSE06_MHz": -58.8, "VASP's_error_percent": {"HSE06": 5, "r²SCAN": 69, "PBEsol": 19}}, "VASP's_error_in_b_in_HSE06_percent": 2}}}, "about_the_shells": "No symmetry was imposed on the runs. The approximate point group has those of the crystal's operations that keep the nearby atoms within 0.07 Å (0.2 Å in a flexible network, if its bonds match), and the main spins and their couplings within 15%, in HSE06 or on a mesh if one was run. Spins and tensors are averaged over it, since the supercell and its k-point often have less symmetry than the defect. Where they split like nuclei by more than that, the group found is too low. A shell is the nuclei of one element that lie about as far from the defect's middle and whose principal values match within about 5% of the largest, by symmetry or by chance. Its values are their mean, and its place, neighbours and axis are those of one of them. Only the defect's own atoms, those with the most spin and the most strongly coupled are given, and none that lies nearly as close to the defect's image in the next cell. The values are for one frozen structure, whose spin can be gathered on fewer atoms than ESR finds. A real centre that hops or tunnels between like distortions shows their average, and one on another of the host's sites may differ.", "approximate_point_group": "C1", "shells": [{"nucleus": "¹⁴N", "count": 1, "role": "the defect's own and the one with the most spin in HSE06", "place_Å": "0.33 1.32 0.27", "neighbours": "3 Hf at 2.10 to 2.17 Å", "spin_on_each_atom": {"HSE06": 0.816, "DD-PBE0": 0.806, "r²SCAN": 0.793, "PBEsol": 0.715}, "spin_in_its_sphere_in_HSE06": {"s": 0.017, "p": 0.51}, "isotropic_a_MHz": {"HSE06": 19.5, "DD-PBE0": 18.4, "r²SCAN": 42.8, "PBEsol": 15.1}, "core's_part_of_a_in_HSE06_MHz": -36.7, "axial_b_MHz": {"HSE06": 36.2, "DD-PBE0": 36.0, "r²SCAN": 36.0, "PBEsol": 31.7}, "principal_values_in_HSE06_MHz": [91.9, -17.0, -16.5], "axis_of_b_in_HSE06": "0.67 0.63 0.40", "quadrupole_coupling_eQVzz/h_MHz": {"HSE06": 5.9, "DD-PBE0": 5.87, "r²SCAN": 5.74, "PBEsol": 5.34}, "η_in_HSE06": 0.13}, {"nucleus": "¹⁴N", "count": 1, "role": "the defect's own", "place_Å": "-0.33 -1.32 -0.27", "from_the_nearest_atom_with_the_most_spin_Å": 2.77, "neighbours": "4 Hf at 2.08 to 2.17 Å", "spin_on_each_atom": {"HSE06": 0.064, "DD-PBE0": 0.066, "r²SCAN": 0.071, "PBEsol": 0.093}, "spin_in_its_sphere_in_HSE06": {"s": 0.004, "p": 0.045}, "isotropic_a_MHz": {"HSE06": 8.64, "DD-PBE0": 8.44, "r²SCAN": 10.3, "PBEsol": 7.53}, "core's_part_of_a_in_HSE06_MHz": -3.22, "axial_b_MHz": {"HSE06": 3.42, "DD-PBE0": 3.52, "r²SCAN": 3.81, "PBEsol": 4.57}, "principal_values_in_HSE06_MHz": [15.5, 5.23, 5.21], "axis_of_b_in_HSE06": "0.08 1.00 0.00", "quadrupole_coupling_eQVzz/h_MHz": {"HSE06": 1.19, "DD-PBE0": 1.2, "r²SCAN": 1.23, "PBEsol": 1.35}, "η_in_HSE06": 0.3}, {"nucleus": "¹⁷⁷Hf", "count": 1, "place_Å": "1.21 -0.46 0.97", "from_the_nearest_atom_with_the_most_spin_Å": 2.1, "neighbours": "2 N at 2.10 to 2.15 Å and 5 O at 2.12 to 2.21 Å", "spin_on_each_atom": {"HSE06": -0.011, "DD-PBE0": -0.011, "r²SCAN": -0.013, "PBEsol": -0.009}, "spin_in_its_sphere_in_HSE06": {"s": -0.001, "p": -0.001, "d": -0.012}, "isotropic_a_MHz": {"HSE06": -29.6, "DD-PBE0": -29.0, "r²SCAN": -32.3, "PBEsol": -25.3}, "axial_b_MHz": {"HSE06": -0.38, "DD-PBE0": -0.36, "r²SCAN": -0.44, "PBEsol": -0.26}, "principal_values_in_HSE06_MHz": [-30.4, -29.4, -29.1], "axis_of_b_in_HSE06": "-0.56 0.79 -0.26"}, {"nucleus": "¹⁷⁷Hf", "count": 1, "place_Å": "0.86 2.33 -1.58", "from_the_nearest_atom_with_the_most_spin_Å": 2.17, "neighbours": "6 O at 2.04 to 2.27 Å and 1 N at 2.17 Å", "spin_on_each_atom": {"HSE06": -0.006, "DD-PBE0": -0.005, "r²SCAN": -0.007, "PBEsol": -0.004}, "spin_in_its_sphere_in_HSE06": {"s": -0.001, "d": -0.007}, "isotropic_a_MHz": {"HSE06": -22.9, "DD-PBE0": -22.3, "r²SCAN": -25.2, "PBEsol": -19.1}, "axial_b_MHz": {"HSE06": -0.45, "DD-PBE0": -0.43, "r²SCAN": -0.48, "PBEsol": -0.27}, "principal_values_in_HSE06_MHz": [-23.8, -22.8, -22.1], "axis_of_b_in_HSE06": "0.54 0.70 -0.47"}, {"nucleus": "¹⁷⁷Hf", "count": 1, "place_Å": "-1.44 2.35 0.99", "from_the_nearest_atom_with_the_most_spin_Å": 2.17, "neighbours": "6 O at 2.02 to 2.24 Å and 1 N at 2.17 Å", "spin_on_each_atom": {"HSE06": -0.002, "DD-PBE0": -0.002, "r²SCAN": -0.004, "PBEsol": 0.0}, "spin_in_its_sphere_in_HSE06": {"s": -0.001, "d": -0.005}, "isotropic_a_MHz": {"HSE06": -18.9, "DD-PBE0": -18.4, "r²SCAN": -21.2, "PBEsol": -15.7}, "axial_b_MHz": {"HSE06": -0.69, "DD-PBE0": -0.67, "r²SCAN": -0.73, "PBEsol": -0.52}, "principal_values_in_HSE06_MHz": [-20.2, -18.8, -17.6]}, {"nucleus": "¹⁷O", "count": 1, "place_Å": "-2.30 0.68 0.27", "from_the_nearest_atom_with_the_most_spin_Å": 2.71, "neighbours": "3 Hf at 2.02 to 2.16 Å", "spin_on_each_atom": {"HSE06": 0.029, "DD-PBE0": 0.03, "r²SCAN": 0.032, "PBEsol": 0.036}, "spin_in_its_sphere_in_HSE06": {"s": 0.001, "p": 0.025}, "isotropic_a_MHz": {"HSE06": -9.23, "DD-PBE0": -8.88, "r²SCAN": -10.6, "PBEsol": -6.81}, "core's_part_of_a_in_HSE06_MHz": 4.1, "axial_b_MHz": {"HSE06": -5.25, "DD-PBE0": -5.34, "r²SCAN": -5.68, "PBEsol": -5.89}, "principal_values_in_HSE06_MHz": [-19.7, -4.01, -3.95], "axis_of_b_in_HSE06": "0.99 0.03 -0.11", "quadrupole_coupling_eQVzz/h_MHz": {"HSE06": 1.88, "DD-PBE0": 1.83, "r²SCAN": 1.74, "PBEsol": 1.61}, "η_in_HSE06": 0.49}, {"nucleus": "¹⁷O", "count": 1, "place_Å": "-0.88 1.33 -2.27", "from_the_nearest_atom_with_the_most_spin_Å": 2.81, "neighbours": "3 Hf at 2.05 to 2.13 Å", "spin_on_each_atom": {"HSE06": 0.022, "DD-PBE0": 0.023, "r²SCAN": 0.024, "PBEsol": 0.027}, "spin_in_its_sphere_in_HSE06": {"s": 0.001, "p": 0.019}, "isotropic_a_MHz": {"HSE06": -9.29, "DD-PBE0": -9.07, "r²SCAN": -10.3, "PBEsol": -8.03}, "core's_part_of_a_in_HSE06_MHz": 3.12, "axial_b_MHz": {"HSE06": -4.04, "DD-PBE0": -4.11, "r²SCAN": -4.31, "PBEsol": -4.58}, "principal_values_in_HSE06_MHz": [-17.4, -5.3, -5.2], "axis_of_b_in_HSE06": "0.25 0.00 0.97", "quadrupole_coupling_eQVzz/h_MHz": {"HSE06": 1.94, "DD-PBE0": 1.9, "r²SCAN": 1.8, "PBEsol": 1.7}, "η_in_HSE06": 0.73}, {"nucleus": "¹⁷O", "count": 1, "place_Å": "2.24 3.29 -0.28", "from_the_nearest_atom_with_the_most_spin_Å": 2.8, "neighbours": "4 Hf at 2.12 to 2.26 Å", "spin_on_each_atom": {"HSE06": 0.024, "DD-PBE0": 0.025, "r²SCAN": 0.026, "PBEsol": 0.03}, "spin_in_its_sphere_in_HSE06": {"s": 0.001, "p": 0.019}, "isotropic_a_MHz": {"HSE06": -8.73, "DD-PBE0": -8.47, "r²SCAN": -9.92, "PBEsol": -6.91}, "core's_part_of_a_in_HSE06_MHz": 3.13, "axial_b_MHz": {"HSE06": -4.1, "DD-PBE0": -4.18, "r²SCAN": -4.57, "PBEsol": -4.73}, "principal_values_in_HSE06_MHz": [-16.9, -4.66, -4.6], "axis_of_b_in_HSE06": "0.62 0.68 -0.38", "quadrupole_coupling_eQVzz/h_MHz": {"HSE06": -1.18, "DD-PBE0": -1.18, "r²SCAN": -1.2, "PBEsol": -1.11}, "η_in_HSE06": 0.59}], "agreement_between_methods": {"about": "Each is against HSE06. The overlap is 1 − Σ|s − s′|/Σ(|s| + |s′|) over all atoms, and is 1 where their spins are the same. The counts and the mean are over the shells above that have a principal value of 5 MHz or more in HSE06, and the mean is of the changes' sizes, in the principal value whose axis lies nearest to that of HSE06's largest. DD-PBE0 has nearly HSE06's share of exact exchange in this host, so their agreement is little test.", "DD-PBE0": {"overlap_of_the_atoms'_spins": 0.99, "shells_with_the_same_sign_of_a": "8 of 8", "same_strongest_shell": true, "mean_change_in_the_largest_principal_value_percent": 1}, "r²SCAN": {"overlap_of_the_atoms'_spins": 0.97, "shells_with_the_same_sign_of_a": "8 of 8", "same_strongest_shell": true, "mean_change_in_the_largest_principal_value_percent": 13}, "PBEsol": {"overlap_of_the_atoms'_spins": 0.9, "shells_with_the_same_sign_of_a": "8 of 8", "same_strongest_shell": true, "mean_change_in_the_largest_principal_value_percent": 10}}, "host_crystal": {"space_group": "Pca2_1", "primitive_cell_Å": ["0.0000 5.0301 0.0000", "0.0000 0.0000 5.0588", "5.2461 0.0000 0.0000"], "supercell_matrix": [[-2, 1, -1], [1, -2, -1], [-1, -2, 1]], "nearest_image_Å": 12.4}, "run_times": ["a rough start in PBEsol or PBEsol+U, an HSE06 relaxation, and the couplings in HSE06 and then in the three other methods, in VASP (144 atoms): 4,539 s on 16 vCPUs (Intel Xeon)."]}